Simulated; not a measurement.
{"formula": "C10H22Cl2CuN2", "space_group": "C2", "property": "Bader charges", "method": {"name": "r²SCAN+rVV10, with Bader's analysis of the density", "program": "our DFT code", "known_error": "In our tests on over 100 crystals, our DFT code's and VASP's mean charges of an element differed by 0.01 e in the median, and by about 0.3 e at most, in perchlorates, where our DFT code's match a calculation with all the electrons."}, "notes": ["Sites are numbered by element in the order of the structure's list, and are given only where an element's atoms differ by 0.05 e or more.", "A Bader charge is not an oxidation state: in a salt it's usually smaller, and in an alloy it also counts how the atoms share the space.", "Our own script averages the atoms' charges, and gives any maximum of the density on a bond between two like atoms of a non-metal or metalloid to those atoms.", "The remaining notes are on the crystal's structure and ground state.", "r²SCAN binds monovalent Cu in halides too weakly against divalent Cu and the metal, by 0.3 to 0.5 eV for each Cu atom in our tests against measurement. So it makes the real CuCl, CuBr and CuI unstable, and halides with less Cu too stable.", "Without a U, the gap in r²SCAN+rVV10 of a compound with moments on an open d shell can be several times too narrow.", "r²SCAN+rVV10 can choose the wrong magnetic order, or give one to a crystal that really has none."], "values": {"mean_charges_e": {"N": -1.06, "H": 0.04, "Cu": 0.95, "C": 0.17, "Cl": -0.66}, "charges_of_unlike_sites_e": {"H1": 0.01, "H2": 0.06, "H3": 0.04, "H4": 0.05, "H5": 0.03, "H6": 0.04, "H7": 0.04, "H8": 0.04, "H9": -0.02, "H10": 0.07, "H11": 0.03, "C1": 0.26, "C2": 0.02, "C3": 0.3, "C4": 0.0, "C5": 0.28}, "mean_basin_volumes_Å3": {"N": 8.4, "H": 6.1, "Cu": 12.8, "C": 7.9, "Cl": 32.2}}, "structure": {"cell": {"a": 8.407, "b": 10.489, "c": 7.911, "beta": 117.52}, "sites": [["N", "4c", 0.1155, -0.001, 0.1946], ["H", "4c", 0.0242, 0.2434, 0.2628], ["H", "4c", 0.024, 0.9069, 0.367], ["H", "4c", 0.0982, 0.0662, 0.4373], ["H", "4c", 0.1127, 0.0374, 0.7641], ["H", "4c", 0.1152, 0.4457, 0.1696], ["H", "4c", 0.1189, 0.4759, 0.7626], ["H", "4c", 0.1396, 0.5526, 0.5737], ["H", "4c", 0.1952, 0.1189, 0.0379], ["H", "4c", 0.1939, 0.3602, 0.0318], ["H", "4c", 0.177, 0.3852, 0.608], ["H", "4c", 0.2554, 0.2404, 0.328], ["Cu", "2a", 0, 0.8536, 0], ["C", "4c", 0.0245, 0.0031, 0.3158], ["C", "4c", 0.0935, 0.3594, 0.0844], ["C", "4c", 0.0922, 0.1207, 0.0863], ["C", "4c", 0.1212, 0.241, 0.2064], ["C", "4c", 0.1922, 0.4764, 0.6796], ["Cl", "4c", 0.0972, 0.703, 0.23]], "relaxed_in": "r²SCAN+rVV10", "starting_structure": "a measured one from the Crystallography Open Database"}, "ground_state": {"method": "r²SCAN+rVV10", "program": "our DFT code", "energy_above_hull_meV_per_atom": 134, "magnetic_order": "antiferromagnetic"}, "notes_on_the_results": {"notes": ["The remaining notes are on the crystal's structure and ground state.", "Its volume ends 7% smaller than in the measured structure from which it began. The calculation leaves out thermal and zero-point expansion."]}, "run_times": {"this_property": ["Our DFT code, r²SCAN+rVV10 single point with Bader charges (74 atoms, 72 k-points, spin-polarised): 2.7 min on 16 vCPUs (AMD EPYC)."]}}